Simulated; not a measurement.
{"formula": "Bi4O4Se3", "space_group": "Amm2", "property": "Seebeck coefficient against doping and temperature", "of": {"carriers": "holes"}, "method": {"name": "Boltzmann equation at a constant relaxation time, on r²SCAN's bands with spin–orbit coupling", "program": "The DFT code and BoltzTraP2 26.3.1", "known_error": "In our tests on 18 doped crystals with gaps under 1 eV in r²SCAN, it missed 76 measured coefficients by 24 μV/K in the median, and nine in ten by under 100. Our checks add no k-points between the lines that a note describes, so a value can occasionally be off by several times what they show, above all where many bands cross near an edge, as in a supercell."}, "notes": ["The undoped values hang on the gap, and the coefficient above all on the assumption that electrons and holes have the same relaxation time. At 300 K they hold only for a perfect crystal, since a real one's defects can outnumber so few carriers.", "Each mass is that of one parabolic band with as many holes and the same conductivity or Seebeck coefficient. Those are of the holes alone, and count the undoped crystal's own among them.", "While one sign of carrier conducts, the coefficient depends on how the relaxation time changes with energy, and not on its length. The second set of values has scattering in proportion to the density of states, which in doped crystals missed measurements by more, nearly always falling short, and sometimes had the wrong sign.", "The highest power factor is sought among the dopings of 10¹⁷ to 10²¹ per cm³ that give the coefficient the carriers' own sign, and leave the Fermi level within 0.5 eV of the gap.", "Doping only moves the Fermi level in the static crystal's bands, which is crude at 10²¹ per cm³. Phonon drag and polarons are left out, and whether the crystal can be so doped or so heated isn't calculated.", "The remaining notes are on the crystal's structure and ground state.", "The ground state's two gaps alone don't show whether spin–orbit coupling has inverted the bands.", "Without spin–orbit coupling, the gap in r²SCAN of a compound of Pb, Bi or Po can be far wider than the real one, as it is in PbTe and Bi₂Te₃.", "With spin–orbit coupling a gap in r²SCAN is usually too narrow, unless the bands are inverted, so it needn't be nearer the real one than the gap without."], "caution": "Some of these results are doubtful; see the notes after them.", "structure": {"cell": {"a": 8.379, "b": 3.923, "c": 13.282}, "sites": [["Bi", "2a", 0, 0, 0], ["Bi", "2b", 0.5, 0, 0.0165], ["Bi", "4c", 0.2324, 0, 0.6879], ["O", "2a", 0, 0, 0.5824], ["O", "2b", 0.5, 0, 0.612], ["O", "4c", 0.2402, 0, 0.0848], ["Se", "2a", 0, 0, 0.2969], ["Se", "4c", 0.3542, 0, 0.3516]], "relaxed_in": "r²SCAN", "starting_structure": "a calculated one, made by putting other elements into a structure from the Materials Project or the Crystallography Open Database and relaxing it with the learned potential PET-OMat"}, "values": {"net_doping_per_cm3": [1e+18, 1e+19, 1e+20, 1e+21], "seebeck_coefficient_microvolt_per_K": {"300 K": [508, 312, 124, 12], "600 K": [234, 356, 182, 28], "900 K": [100, 190, 211, 50]}, "seebeck_coefficient_with_scattering_by_density_of_states_microvolt_per_K": {"300 K": [477, 283, 111, -14], "600 K": [193, 332, 164, -14], "900 K": [106, 183, 186, -1]}, "seebeck_coefficient_by_axis_microvolt_per_K": {"a": {"300 K": [512, 315, 126, 4], "600 K": [306, 363, 182, 18], "900 K": [166, 236, 211, 50]}, "b": {"300 K": [507, 311, 124, 15], "600 K": [314, 363, 182, 31], "900 K": [157, 231, 214, 49]}, "c": {"300 K": [395, 226, 45, 81], "600 K": [-505, -454, 113, 165], "900 K": [-379, -403, -227, 215]}}, "conductivity_over_relaxation_time_1e18_per_ohm_m_s": {"300 K": [0.056, 0.56, 5.3, 31], "600 K": [0.17, 0.53, 4.8, 30], "900 K": [0.87, 1.0, 4.4, 28]}, "conductivity_over_relaxation_time_by_axis_1e18_per_ohm_m_s": {"a": {"300 K": [0.051, 0.51, 4.9, 27], "600 K": [0.14, 0.48, 4.5, 25], "900 K": [0.7, 0.87, 4.0, 24]}, "b": {"300 K": [0.12, 1.2, 11, 67], "600 K": [0.31, 1.1, 10, 64], "900 K": [1.6, 2.0, 9.2, 58]}, "c": {"300 K": [0.00056, 0.0051, 0.023, 0.22], "600 K": [0.047, 0.013, 0.019, 0.28], "900 K": [0.29, 0.2, 0.049, 0.37]}}, "undoped_seebeck_coefficient_microvolt_per_K": {"300 K": 254, "600 K": 140, "900 K": 87}, "undoped_seebeck_coefficient_with_scattering_by_density_of_states_microvolt_per_K": {"300 K": null, "600 K": 101, "900 K": 96}, "undoped_seebeck_coefficient_by_axis_microvolt_per_K": {"a": {"300 K": null, "600 K": 232, "900 K": 155}, "b": {"300 K": 477, "600 K": 242, "900 K": 146}, "c": {"300 K": -807, "600 K": -488, "900 K": -376}}, "undoped_conductivity_over_relaxation_time_1e18_per_ohm_m_s": {"300 K": 0.0014, "600 K": 0.15, "900 K": 0.86}, "undoped_conductivity_over_relaxation_time_by_axis_1e18_per_ohm_m_s": {"a": {"300 K": 0.0012, "600 K": 0.12, "900 K": 0.69}, "b": {"300 K": 0.0025, "600 K": 0.27, "900 K": 1.6}, "c": {"300 K": 0.00065, "600 K": 0.061, "900 K": 0.3}}, "undoped_carriers_of_each_sign_per_cm3": {"300 K": 1.6e+16, "600 K": 1.9e+18, "900 K": 1.2e+19}, "fermi_level_below_the_valence_band_top_eV": {"300 K": [-0.09, -0.03, 0.05, 0.35], "600 K": [-0.19, -0.11, 0.03, 0.34], "900 K": [-0.2, -0.17, -0.02, 0.31]}, "conductivity_mass_in_electron_masses": {"300 K": [0.5, 0.5, 0.53, 0.9], "600 K": [0.56, 0.56, 0.58, 0.95], "900 K": [0.62, 0.63, 0.65, 1.0]}, "seebeck_mass_in_electron_masses": {"300 K": [1.1, 1.1, 1.0, 0.4], "600 K": [0.95, 0.94, 0.89, 0.47], "900 K": [0.84, 0.84, 0.81, 0.56]}, "highest_power_factor_over_relaxation_time_1e10_W_per_m_K2_s": {"300 K": 8.7, "600 K": 16, "900 K": 21}, "doping_at_that_power_factor_per_cm3": {"300 K": 6e+19, "600 K": 1e+20, "900 K": 2e+20}, "seebeck_coefficient_at_that_power_factor_microvolt_per_K": {"300 K": 166, "600 K": 173, "900 K": 171}, "gap_of_these_bands_eV": 0.38}, "ground_state": {"method": "r²SCAN", "program": "dft", "energy_above_hull_meV_per_atom": 49, "magnetic_order": "none"}, "notes_on_the_results": {"notes": ["The undoped crystal's own electrons and holes change the coefficient by 10 μV/K or more up to 10¹⁹ per cm³ at 600 K and up to 10¹⁹ at 900 K, and the second set's often at heavier doping and lower temperature too. Those values hang on the gap, and on giving electrons and holes the same relaxation time. r²SCAN usually makes a gap too narrow. HSE06 gives these bands a gap of 0.71 eV.", "The bands have a gap of 0.38 eV, against a gap of 0.91 eV without spin–orbit coupling.", "Within 0.3 eV of their top, the valence bands have maxima at the zone-boundary point k = (0.5, 0, 1) (one valley). Here k is in the reciprocal axes of the conventional cell. Valleys with a barrier of under 15 meV between them count as one. Where two bands cross, the interpolation can make the crossing look like a valley.", "The sums count the calculated bands' states within 1.2 eV of the band edges, with BoltzTraP2's limit on the Fermi function's argument (fd._FD_XMAX) set to 60. For the second set, our script finds the mean squared velocity at each energy in bins of 0.005 meV, on up to eight randomly shifted k-meshes.", "BoltzTraP2 interpolated the bands from 545 k-points that symmetry leaves distinct, and misses further points near the edges by about 1 meV. The crystal's lattice planes lie up to 8.4 Å apart, so each k-point near a band edge was put on a line of 16 across the zone, at right angles to those planes. As a check, the sums were repeated with lines of half as many, and with a Fourier series that is smoother from one line to the next, each time with other random shifts. That changes the given tables of Seebeck coefficients and conductivities by 5% or less, with a coefficient's size taken as at least 86 μV/K and at most 500. Any that it changes by over 5%, or doesn't give, is null, as is an axis's coefficient wherever its conductivity is. So is any mass or power factor that rests on one, or itself changes by over 10%, or whose best doping isn't settled.", "The values without an axis are for grains of all orientations side by side. It can conduct under 5% as well along c as it does at best, so the coefficient there is of little use, and a few carriers of the other sign can set it."]}, "run_times": {"this_property": ["r²SCAN+SOC single point with band energies, 6 runs (11 atoms, 96 k-points): from 26 s (bands at 9 k-points) to 3.0 min (bands at 173 k-points) on 16 vCPUs, summing to 7.9 min.", "BoltzTraP2, band interpolation and Boltzmann transport, 3 runs (11 atoms, 12 bands): from 34 s to 57 s (both of those: 545 irreducible k-points) on 4 vCPUs (AMD EPYC), summing to 2.4 min.", "BoltzTraP2, band interpolation and search for valleys (11 atoms, 12 bands, 205 irreducible k-points): 9 s on 4 vCPUs (Intel Xeon).", "Together these used 2.3 vCPU-hours."]}}